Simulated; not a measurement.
{"formula": "C14H26CoO20S2", "space_group": "P-1", "property": "Bader charges", "method": {"name": "r²SCAN+U+rVV10 (U = 2.3 eV on Co), with Bader's analysis of the density", "program": "our DFT code", "known_error": "In our tests on over 100 crystals, our DFT code's and VASP's mean charges of an element differed by 0.01 e in the median, and by about 0.3 e at most, in perchlorates, where our DFT code's match a calculation with all the electrons."}, "notes": ["Sites are numbered by element in the order of the structure's list, and are given only where an element's atoms differ by 0.05 e or more.", "A Bader charge is not an oxidation state: in a salt it's usually smaller, and in an alloy it also counts how the atoms share the space.", "Our own script averages the atoms' charges, and gives any maximum of the density on a bond between two like atoms of a non-metal or metalloid to those atoms.", "The remaining notes are on the crystal's structure and ground state.", "In our tests on oxides, the gap in r²SCAN with a U missed measured ones by 0.5 eV on average, and was about as often too wide as too narrow.", "r²SCAN+U+rVV10 can choose the wrong magnetic order, or give one to a crystal that really has none."], "caution": "The crystal's structure or ground state is in some doubt; see the notes after the results.", "structure": {"cell": {"a": 6.894, "b": 6.958, "c": 13.657, "alpha": 91.68, "beta": 90.24, "gamma": 119.58}, "sites": [["Co", "1a", 0, 0, 0], ["H", "2i", 0.0972, 0.7327, 0.3452], ["H", "2i", 0.1036, 0.1352, 0.818], ["H", "2i", 0.0896, 0.2156, 0.3865], ["H", "2i", 0.1227, 0.9171, 0.8258], ["H", "2i", 0.2041, 0.4431, 0.0734], ["H", "2i", 0.1425, 0.6621, 0.5794], ["H", "2i", 0.1917, 0.4315, 0.9607], ["H", "2i", 0.2919, 0.1716, 0.6186], ["H", "2i", 0.3038, 0.8918, 0.081], ["H", "2i", 0.3361, 0.3276, 0.2437], ["H", "2i", 0.3699, 0.7237, 0.2043], ["H", "2i", 0.4126, 0.1493, 0.0883], ["H", "2i", 0.5412, 0.779, 0.1235], ["C", "2i", 0.258, 0.2438, 0.3932], ["C", "2i", 0.31, 0.6888, 0.5876], ["C", "2i", 0.3356, 0.2206, 0.4846], ["C", "2i", 0.3589, 0.7604, 0.4103], ["C", "2i", 0.3874, 0.6624, 0.6769], ["C", "2i", 0.3958, 0.3041, 0.3135], ["C", "2i", 0.4455, 0.7454, 0.5061], ["O", "2i", 0.0555, 0.3234, 0.7559], ["O", "2i", 0.0641, 0.6742, 0.7675], ["O", "2i", 0.131, 0.3399, 0.0176], ["O", "2i", 0.1486, 0.0533, 0.8613], ["O", "2i", 0.1559, 0.7301, 0.4119], ["O", "2i", 0.2023, 0.1687, 0.561], ["O", "2i", 0.2855, 0.0162, 0.0604], ["O", "2i", 0.3307, 0.6124, 0.8641], ["O", "2i", 0.3804, 0.7096, 0.1335], ["O", "2i", 0.468, 0.7965, 0.3344], ["S", "2i", 0.1986, 0.5657, 0.7734]], "relaxed_in": "r²SCAN+U+rVV10 (U = 2.3 eV on Co)", "starting_structure": "a measured one from the Crystallography Open Database"}, "values": {"mean_charges_e": {"Co": 1.51, "H": 0.52, "C": 0.3, "O": -1.29, "S": 3.36}, "charges_of_unlike_sites_e": {"H1": 0.66, "H2": 0.64, "H3": 0.09, "H4": 0.65, "H5": 0.64, "H6": 0.11, "H7": 0.64, "H8": 0.64, "H9": 0.65, "H10": 0.1, "H11": 0.63, "H12": 0.64, "H13": 0.63, "C1": 0.01, "C2": 0.01, "C3": 0.63, "C4": 1.64, "C5": -0.18, "C6": -0.01, "C7": 0.0, "O1": -1.4, "O2": -1.4, "O3": -1.26, "O4": -1.27, "O5": -1.23, "O6": -1.19, "O7": -1.27, "O8": -1.41, "O9": -1.24, "O10": -1.25}, "mean_basin_volumes_Å3": {"Co": 9.3, "H": 2.7, "C": 9.1, "O": 17.4, "S": 5.3}}, "ground_state": {"method": "r²SCAN+U+rVV10", "program": "our DFT code", "energy_above_hull_meV_per_atom": 102, "magnetic_order": "ferromagnetic", "kind_of_order_is_decided_in_this_method": false}, "notes_on_the_results": {"notes": ["The remaining notes are on the crystal's structure and ground state.", "Its volume ends 6% smaller than in the measured structure from which it began. The calculation leaves out thermal and zero-point expansion.", "The magnetic order is undecided, since the lowest states are too close to rank with confidence."]}, "run_times": {"this_property": ["Our DFT code, r²SCAN+U+rVV10 single point with Bader charges (63 atoms, 96 k-points, spin-polarised): 2.6 min on 16 vCPUs (AMD EPYC)."]}}